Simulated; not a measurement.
{"subject": "A step of wet etching: the Ge–H bond of Ge(SiH₃)(OH)₂–H, attacked in water by HO₂⁻, as an oxidant, with 3 further water molecules", "context": "The cluster is a free molecule that stands for one site of SiGe, with no lattice to hold it. The etchant is met in the SC-1 clean. Clusters and etchants are crossed systematically, so this needn't be a workable etch, and one step's rate isn't a film's etch rate.", "cluster_smiles": "[OH][Ge:1]([OH])([SiH3])[H:2]", "etchant_smiles": "[O-:3][OH:4]", "numbered_atoms": "1 is the centre, 2 leaves it, and 3 or an atom like it attacks, and parts from 4. Protons on N, O, S and halogens are free to move, so the names are of the starting forms.", "total_charge": -1, "method": {"search": "A learned potential (OrbMol-v2), with a correction for the solvent that we fitted to DFT, searched at random for the complexes, intermediates and saddles, with protons passing directly or by way of the other molecules. It kept only paths on which the named etchant breaks the named bond, though a water may bind the centre too, and which leave the cluster's other bonds whole. So an attack by another of the molecules, on another bond or on a capping group may be faster. Most of that search ran on a quicker network that we taught to copy the potential, which then refined the lowest. All structures are closed shells, so no path by way of radicals, or of the solid's own electrons and holes, was searched.", "structures_and_vibrations": "B3LYP-D4 in PySCF, in a C-PCM continuum of water with SMD's radii (but at least 2 Å for metals), then converged the lowest candidates, followed each saddle downhill to both its ends by relaxations in short steps, and gave the vibrations, by differences of its forces. Its basis is def2-SVP on H to F, and def2-TZVP on heavier atoms without the main groups' f functions, with diffuse functions on N, chalcogens and halogens. Every structure, vibration and energy here is from DFT or beyond. ", "energies": "Final energies are single points by PySCF, in the def2-TZVPD basis with density fitting, in SMD's continuum of water at 25 °C, with SMD18's radii for Br and I and at least 2 Å for each metal. Elements past Kr have def2's scalar-relativistic core potentials, and there is no other relativity, no spin–orbit coupling and no counterpoise correction. The second continuum is C-PCM, with 1.2 times the van der Waals radii (1.32 Å for H, and at least 2.4 Å for metals) and no surface tensions. The values in a vacuum are on the same structures. There most ions with two or more negative charges don't bind their last electrons, which only the basis holds in. CCSD(T) is a composite estimate of its basis limit in a vacuum, with ωB97M-V's solvation energy added: Hartree–Fock in quadruple zeta, MP2's correlation extrapolated from triple and quadruple zeta (both by PySCF), and Psi4's DLPNO-CCSD(T) less its local MP2 in triple zeta, with its normal cut-offs, but for a tight one on pairs and looser ones on triples. The bases are jun-cc-pV(n+d)Z for H, B to F and Al to Cl, cc-pwCVnZ for the d block, and aug-cc-pwCVnZ less its highest diffuse shell for the heavier p block, with core potentials from Cu on. The d block's outer cores and the heavier p block's d shells are correlated, and other cores are frozen. On 14 small reactions of ours, the local approximation was 0.014 eV (0.6% of their mean size) from canonical CCSD(T) on average, and at most 0.04 eV (3%), and bound every complex a little too weakly.", "charges_and_bond_orders": "Charges, Wiberg's bond orders (both in intrinsic atomic orbitals) and frontier levels are ωB97M-V's in SMD. Atoms are numbered by their lines in that point's own structure, and angles are in degrees.", "free_energies": "A free energy adds to each method's energy the zero-point and thermal terms of a rigid rotor and harmonic oscillator, with Grimme's free-rotor entropy for soft modes, at 1 mol/L. Each state is the lowest arrangement that was found for it, with no symmetry number or entropy of conformers, so values are for one bond. Changes of conformer and of hydrogen bonds, the moves of protons away from an intermediate's centre or within the reactants' and products' complexes, and a metal's uptake of water are all taken to be fast.", "barriers_and_rates": "The barrier is the largest rise in free energy along the path, from the separate reactants, their complex, or any intermediate that is reached before that rise's top. B3LYP-D4, with estimated thermal terms, judges which minima off the path are so reached. But where such a minimum seemed deep enough to raise the barrier, and its way in lay within about 30 kJ/mol of that top, ωB97M-V at 25 °C settles it for all methods. Every method's barrier is along the path that is lowest by ωB97M-V, which needn't be its own lowest. Rates are Eyring's, with no tunnelling or recrossing. The continuum is that of pure water at 25 °C at every temperature, which is a rough stand-in for a hot or concentrated bath, and its own entropy is counted in the energy. Bringing molecules together costs a gas's entropy here, so a barrier from the separate reactants probably grows too fast with temperature, by roughly 15 kJ/mol in 100 K, and these rates give no reliable activation energy."}, "known_errors": "These calculations missed their check against measurements, in every method. On 31 measured rates of molecules in water, ωB97M-V's barriers are 13 kJ/mol (17%) off on average, which is over a hundredfold in rate. It orders 49 of 53 clearly different pairs of molecules' rates rightly, but its differences are about as far off as the measured ones are large. Against 19 etch rates of Si, Ge and their compounds, each taken as one site's barrier, it's 27 kJ/mol (30%) off, and orders only 16 of 21 clear pairs rightly, so it doesn't predict selectivities. Its 22 activation energies are 30 kJ/mol (51%) too low on average. No molecule tested an oxidation, fluoride's attack on Si, or any bond of Si or Ge but Si–O, and nothing tested HfO₂, ZrO₂, a low-k film or any III–V compound but AlN. For bonds of Ge, ωB97M-V rightly makes SiGe slower than Si in TMAH, but with a barrier 40 kJ/mol (46%) too high. That of Ge in H₂O₂ is 57 (83%) too high, which wrongly makes it slower than Si there, though it really etches far faster. In our oxidations by peroxides, ωB97M-V is on average 14 kJ/mol (about 12% of the barrier) above CCSD(T) at 100 highest saddles whose O–O is over 1.7 Å, by up to 49, but on average level with it at 292 shorter ones. So a barrier with a long O–O is probably too high, and its choice between two mechanisms with unlike O–O lengths is unreliable. The products' complex is the lowest oxidised form that was found, which may lie further steps beyond the last saddle. In our own tests, three new searches in place of the one, with an earlier and less thorough way of following them up, moved 102 barriers by 4 kJ/mol (6%) on average, 13 of them by over 10, and by at most 26. Converging and vibrating the structures again in a triple-zeta basis on every atom moved 21 smaller cases' barriers by 1.2 kJ/mol (1.4%) on average, and by at most 4. The forces leave out the grid's response. Adding it, on a finer grid, moved 34 structures' free energies by 0.3 kJ/mol on average (0.4% of a typical barrier), and by at most 3.", "separate_reactants": {"about": "The zero of every level is the cluster alone at 1 mol/L, and the etchant together with its waters at 1 mol/L, each in the continuum. The etchant's waters are arranged as in a further search, for forms with fewer hydrogen bonds, whose softer vibrations lower the free energy. ", "cluster": {"centre": "Ge2", "centre's_charge": 1.02, "centre's_neighbours": [{"atoms": "Ge2–H6", "group": "H, which leaves", "length_ang": 1.54, "bond_order": 0.91, "charge": -0.11}, {"atoms": "Ge2–O1", "group": "OH", "length_ang": 1.821, "bond_order": 0.75, "charge": -0.89, "hydrogen_bonds_accepted": 0, "angle_from_the_leaving_atom": 108}, {"atoms": "Ge2–O3", "group": "OH", "length_ang": 1.821, "bond_order": 0.75, "charge": -0.89, "hydrogen_bonds_accepted": 0, "angle_from_the_leaving_atom": 108}, {"atoms": "Ge2–Si4", "group": "SiH₃", "length_ang": 2.389, "bond_order": 0.96, "charge": 0.44, "angle_from_the_leaving_atom": 122}], "highest_filled_eV": -10.414, "lowest_empty_eV": 0.973}, "etchant_with_its_waters": {"molecules": "HO₂⁻ + 3 H₂O", "highest_filled_eV": -8.871, "imaginary_modes_counted_as_real_per_cm": ["54i"]}}, "mechanism": "oxidation in one step", "lowest_path_found": [{"point": "the reactants' complex", "molecules": "GeSiH₆O₂ + HO₂⁻ + 3 H₂O", "free_energy_at_25_C_kJ_per_mol": {"ωB97M-V": 27.6, "PBE0-D3(BJ)": 21.0, "r²SCAN-D4": 14.6, "LC-ωPBE-D3(BJ)": 30.0, "ωB97M-V in C-PCM": 22.9}, "energy_without_thermal_terms_by_ωB97M-V_kJ_per_mol": -50.2, "centre": "Ge2", "centre's_charge": 1.0, "centre's_neighbours": [{"atoms": "Ge2–H5", "group": "H, which leaves", "length_ang": 1.537, "bond_order": 0.92, "charge": -0.1}, {"atoms": "Ge2–O1", "group": "OH", "length_ang": 1.822, "bond_order": 0.74, "charge": -0.88, "hydrogen_bonds_accepted": 1, "angle_from_the_leaving_atom": 105}, {"atoms": "Ge2–O3", "group": "OH", "length_ang": 1.807, "bond_order": 0.78, "charge": -0.91, "hydrogen_bonds_accepted": 0, "angle_from_the_leaving_atom": 104}, {"atoms": "Ge2–Si4", "group": "SiH₃", "length_ang": 2.401, "bond_order": 0.94, "charge": 0.39, "angle_from_the_leaving_atom": 119}]}, {"point": "saddle 1", "what": "Between the two ends of its descents, Ge2–O7 forms, H5–O7 forms, Ge2–H5 breaks and O6–O7 breaks.", "unstable_mode_per_cm": "749i", "that_mode_mostly_changes": ["H5–O7"], "free_energy_at_25_C_kJ_per_mol": {"ωB97M-V": 114.2, "PBE0-D3(BJ)": 99.3, "r²SCAN-D4": 63.9, "LC-ωPBE-D3(BJ)": 142.0, "ωB97M-V in C-PCM": 105.3}, "energy_without_thermal_terms_by_ωB97M-V_kJ_per_mol": 45.2, "centre": "Ge2", "centre's_charge": 1.11, "centre's_neighbours": [{"atoms": "Ge2–H5", "group": "H, which leaves", "length_ang": 1.641, "bond_order": 0.59, "charge": -0.08}, {"atoms": "Ge2–O1", "group": "OH", "length_ang": 1.821, "bond_order": 0.73, "charge": -0.92, "hydrogen_bonds_accepted": 0, "angle_from_the_leaving_atom": 121}, {"atoms": "Ge2–O3", "group": "OH", "length_ang": 1.82, "bond_order": 0.73, "charge": -0.92, "hydrogen_bonds_accepted": 0, "angle_from_the_leaving_atom": 119}, {"atoms": "Ge2–Si4", "group": "SiH₃", "length_ang": 2.424, "bond_order": 0.88, "charge": 0.35, "angle_from_the_leaving_atom": 102}, {"atoms": "Ge2–O7", "group": "O(O)", "length_ang": 2.015, "bond_order": 0.44, "charge": -0.56, "hydrogen_bonds_accepted": 1, "angle_from_the_leaving_atom": 52}], "other_changing_bonds": [{"atoms": "H5–O7", "length_ang": 1.643, "bond_order": 0.23}, {"atoms": "O6–O7", "length_ang": 1.731, "bond_order": 0.68}]}, {"point": "the products' complex", "molecules": "GeSiH₅O₃⁻ + 4 H₂O", "free_energy_at_25_C_kJ_per_mol": {"ωB97M-V": -356.5, "PBE0-D3(BJ)": -357.3, "r²SCAN-D4": -365.4, "LC-ωPBE-D3(BJ)": -352.3, "ωB97M-V in C-PCM": -361.9}, "energy_without_thermal_terms_by_ωB97M-V_kJ_per_mol": -443.9, "centre": "Ge2", "centre's_charge": 1.28, "centre's_neighbours": [{"atoms": "Ge2–H5", "group": "H(O), which leaves", "length_ang": 2.385, "bond_order": 0, "charge": 0.4}, {"atoms": "Ge2–O1", "group": "OH", "length_ang": 1.82, "bond_order": 0.73, "charge": -0.92, "hydrogen_bonds_accepted": 0}, {"atoms": "Ge2–O3", "group": "O", "length_ang": 1.736, "bond_order": 0.99, "charge": -1.03, "hydrogen_bonds_accepted": 2}, {"atoms": "Ge2–Si4", "group": "SiH₃", "length_ang": 2.398, "bond_order": 0.91, "charge": 0.39}, {"atoms": "Ge2–O7", "group": "OH", "length_ang": 1.847, "bond_order": 0.65, "charge": -0.87, "hydrogen_bonds_accepted": 1}]}], "barrier": {"at_25_C_kJ_per_mol": {"ωB97M-V": 114.2, "PBE0-D3(BJ)": 99.3, "r²SCAN-D4": 63.9, "LC-ωPBE-D3(BJ)": 142.0, "ωB97M-V in C-PCM": 105.3}, "range_over_the_methods_kJ_per_mol": 78.1, "that_range_as_percent_of_ωB97M-V's_barrier": 68, "by_ωB97M-V_it_runs": "from the separate reactants to saddle 1", "its_parts_by_ωB97M-V_kJ_per_mol": {"energy_in_a_vacuum": -20.7, "the_continuum": 65.9, "zero_point_energy": 8.2, "thermal_enthalpy": -4.4, "minus_T_times_entropy": 65.2}, "the_same_rise_by_the_structures'_B3LYP-D4_kJ_per_mol": 104.2}, "rates": [{"celsius": 25, "barrier_by_ωB97M-V_kJ_per_mol": 114.2, "log10_of_the_rate_per_second_with_1_mol_per_L_of_etchant": {"ωB97M-V": -7.2, "PBE0-D3(BJ)": -4.6, "r²SCAN-D4": 1.6, "LC-ωPBE-D3(BJ)": -12.1, "ωB97M-V in C-PCM": -5.7}, "log10_of_the_dilute_rate_constant_from_the_separate_reactants_by_ωB97M-V_L_per_mol_s": -7.2}, {"celsius": 80, "barrier_by_ωB97M-V_kJ_per_mol": 125.8, "log10_of_the_rate_per_second_with_1_mol_per_L_of_etchant": {"ωB97M-V": -5.7, "PBE0-D3(BJ)": -3.5, "r²SCAN-D4": 1.7, "LC-ωPBE-D3(BJ)": -9.8, "ωB97M-V in C-PCM": -4.4}}], "another_path": {"mechanism": "oxidation in several steps", "points": ["the reactants' complex", {"point": "saddle 2", "what": "Between the two ends of its descents, Ge2–O6 forms.", "unstable_mode_per_cm": "57i", "that_mode_mostly_changes": ["Ge2–O6"], "free_energy_at_25_C_kJ_per_mol": {"ωB97M-V": 37.2, "PBE0-D3(BJ)": 34.6, "r²SCAN-D4": 29.4, "LC-ωPBE-D3(BJ)": 39.9, "ωB97M-V in C-PCM": 35.6}, "energy_without_thermal_terms_by_ωB97M-V_kJ_per_mol": -36.0, "centre": "Ge2", "centre's_charge": 1.0, "centre's_neighbours": [{"atoms": "Ge2–H5", "group": "H, which leaves", "length_ang": 1.532, "bond_order": 0.93, "charge": -0.1}, {"atoms": "Ge2–O1", "group": "OH", "length_ang": 1.815, "bond_order": 0.75, "charge": -0.87, "hydrogen_bonds_accepted": 1, "angle_from_the_leaving_atom": 105}, {"atoms": "Ge2–O3", "group": "OH", "length_ang": 1.829, "bond_order": 0.73, "charge": -0.89, "hydrogen_bonds_accepted": 0, "angle_from_the_leaving_atom": 102}, {"atoms": "Ge2–Si4", "group": "SiH₃", "length_ang": 2.401, "bond_order": 0.94, "charge": 0.4, "angle_from_the_leaving_atom": 120}, {"atoms": "Ge2–O6", "group": "O(O)", "length_ang": 3.351, "bond_order": 0, "charge": -0.61, "hydrogen_bonds_accepted": 2, "angle_from_the_leaving_atom": 77}]}, {"point": "intermediate 1", "what": "an adduct", "molecules": "GeSiH₇O₄⁻ + 3 H₂O", "free_energy_at_25_C_kJ_per_mol": {"ωB97M-V": 21.4, "PBE0-D3(BJ)": 27.1, "r²SCAN-D4": 16.3, "LC-ωPBE-D3(BJ)": 31.9, "ωB97M-V in C-PCM": 11.0}, "energy_without_thermal_terms_by_ωB97M-V_kJ_per_mol": -55.4, "centre": "Ge2", "centre's_charge": 1.01, "centre's_neighbours": [{"atoms": "Ge2–H5", "group": "H, which leaves", "length_ang": 1.547, "bond_order": 0.87, "charge": -0.14}, {"atoms": "Ge2–O1", "group": "OH", "length_ang": 1.856, "bond_order": 0.66, "charge": -0.86, "hydrogen_bonds_accepted": 1, "angle_from_the_leaving_atom": 113}, {"atoms": "Ge2–O3", "group": "OH", "length_ang": 1.926, "bond_order": 0.58, "charge": -0.96, "hydrogen_bonds_accepted": 0, "angle_from_the_leaving_atom": 96}, {"atoms": "Ge2–Si4", "group": "SiH₃", "length_ang": 2.4, "bond_order": 0.93, "charge": 0.39, "angle_from_the_leaving_atom": 129}, {"atoms": "Ge2–O6", "group": "O(O)", "length_ang": 2.092, "bond_order": 0.37, "charge": -0.5, "hydrogen_bonds_accepted": 2, "angle_from_the_leaving_atom": 82}]}, {"point": "saddle 3", "what": "Between the two ends of its descents, H5–O7 forms, Ge2–H5 breaks and O6–O7 breaks.", "unstable_mode_per_cm": "868i", "that_mode_mostly_changes": ["H5–O7"], "free_energy_at_25_C_kJ_per_mol": {"ωB97M-V": 117.5, "PBE0-D3(BJ)": 103.1, "r²SCAN-D4": 68.2, "LC-ωPBE-D3(BJ)": 146.2, "ωB97M-V in C-PCM": 107.8}, "energy_without_thermal_terms_by_ωB97M-V_kJ_per_mol": 49.6, "centre": "Ge2", "centre's_charge": 1.1, "centre's_neighbours": [{"atoms": "Ge2–H5", "group": "H, which leaves", "length_ang": 1.655, "bond_order": 0.56, "charge": -0.03}, {"atoms": "Ge2–O1", "group": "OH", "length_ang": 1.848, "bond_order": 0.66, "charge": -0.83, "hydrogen_bonds_accepted": 2, "angle_from_the_leaving_atom": 115}, {"atoms": "Ge2–O3", "group": "OH", "length_ang": 1.872, "bond_order": 0.65, "charge": -0.92, "hydrogen_bonds_accepted": 0, "angle_from_the_leaving_atom": 97}, {"atoms": "Ge2–Si4", "group": "SiH₃", "length_ang": 2.393, "bond_order": 0.92, "charge": 0.39, "angle_from_the_leaving_atom": 126}, {"atoms": "Ge2–O7", "group": "O(O)", "length_ang": 1.945, "bond_order": 0.53, "charge": -0.59, "hydrogen_bonds_accepted": 0, "angle_from_the_leaving_atom": 51}], "other_changing_bonds": [{"atoms": "H5–O7", "length_ang": 1.573, "bond_order": 0.28}, {"atoms": "O6–O7", "length_ang": 1.772, "bond_order": 0.61}]}, "the products' complex"], "barrier_at_25_C_kJ_per_mol": {"ωB97M-V": 117.5, "PBE0-D3(BJ)": 103.1, "r²SCAN-D4": 68.2, "LC-ωPBE-D3(BJ)": 146.2, "ωB97M-V in C-PCM": 107.8}}, "net_reaction": {"about": "That bond's reaction with the neutral reagent, between separate molecules in the continuum with no explicit water, each at 1 mol/L but for water, which is pure. The path's own products may differ from these, as by taking up water. Against eight measured equilibria, ωB97M-V's net reactions are 28 kJ/mol (109%) too favourable for the four in which HF replaces a borate's OH, and 6 (47%) off on average for the rest.", "smiles": "OO + [OH][GeH]([OH])[SiH3] >> O + [OH][Ge]([OH])([OH])[SiH3]", "free_energy_at_25_C_kJ_per_mol": {"ωB97M-V": -381.6, "PBE0-D3(BJ)": -377.8, "r²SCAN-D4": -381.9, "LC-ωPBE-D3(BJ)": -382.1, "CCSD(T)": -393.2, "ωB97M-V in C-PCM": -377.0}, "energy_without_thermal_terms_by_ωB97M-V_kJ_per_mol": -399.1}, "other_saddles_or_held_points": {"about": "These are the structures' own B3LYP-D4 energies, with no thermal terms, above the reactants' complex. None is on the paths above.", "list": [{"between": ["an adduct", "a side reaction's product"], "is_a_saddle": true, "energy_kJ_per_mol": 44.6, "changing_bonds_ang": ["Ge–O 2.48", "Si–O 2.92"]}]}, "starts_in_the_search": 7942, "series": ["Ge–H, with OH or SiH₃ on the centre, in which what changes is the number of SiH₃ groups on the centre", "Ge(SiH₃)–H, with H or OH on the centre, in which what changes is the number of OH groups on the centre", "Ge(SiH₃)(OH)₂–H with each etchant"], "structures_ang": {"the separate cluster": ["O 0.679 1.794 0.522", "Ge 0.283 0.341 -0.503", "O 1.785 -0.688 -0.559", "Si -1.330 -0.910 0.736", "H 1.128 2.487 0.011", "H -0.002 0.835 -1.933", "H 2.411 -0.379 -1.233", "H -2.564 -0.099 0.873", "H -1.626 -2.170 0.012", "H -0.765 -1.211 2.075"], "the reactants' complex": ["O -1.534 1.009 -0.668", "Ge -1.431 0.933 1.149", "O 0.131 1.723 1.603", "Si -1.498 -1.349 1.889", "H -2.496 1.916 1.659", "O 2.080 -0.366 -2.189", "O 1.562 -1.206 -1.105", "O -0.931 -1.428 -1.600", "O 2.212 0.090 1.014", "O 0.769 2.042 -1.749", "H -1.373 0.108 -1.069", "H 0.904 1.128 1.408", "H -0.266 -2.051 1.456", "H -2.694 -2.025 1.329", "H -1.577 -1.358 3.372", "H 0.088 -1.367 -1.426", "H -1.030 -1.529 -2.558", "H 1.628 0.500 -2.038", "H 1.952 -0.455 0.180", "H 2.354 -0.564 1.713", "H 1.231 2.504 -1.033", "H -0.082 1.744 -1.338"], "saddle 1": ["O 1.362 -0.418 -1.113", "Ge 0.864 -0.670 0.620", "O -0.244 -2.105 0.777", "Si 2.911 -1.669 1.449", "H 0.670 0.608 1.631", "O -1.978 0.838 -0.445", "O -0.610 0.704 0.606", "O 0.424 3.129 -0.171", "O -2.950 -1.525 0.271", "O -0.570 0.869 -2.693", "H 0.695 0.069 -1.651", "H -1.193 -1.888 0.624", "H 4.028 -0.690 1.367", "H 3.297 -2.883 0.677", "H 2.748 -2.058 2.877", "H 0.070 2.243 0.095", "H -2.359 1.653 -0.079", "H 0.461 3.093 -1.138", "H -2.702 -0.591 0.024", "H -3.445 -1.445 1.101", "H -0.319 1.773 -2.934", "H -1.162 0.963 -1.896"], "the products' complex": ["O 0.872 1.797 0.037", "Ge 1.168 0.048 0.445", "O -0.253 -0.719 1.083", "Si 3.165 -0.009 1.771", "H 2.240 -0.394 -1.639", "O -1.778 -2.231 -0.428", "O 1.461 -0.760 -1.190", "O -2.408 0.764 1.190", "O -0.964 -0.613 -2.536", "O -1.627 1.799 -1.270", "H 0.022 1.894 -0.455", "H -1.179 -1.670 0.165", "H 3.491 -1.422 2.089", "H 4.289 0.603 1.019", "H 2.940 0.743 3.030", "H -0.036 -0.628 -2.206", "H -2.297 1.432 1.883", "H -1.555 0.217 1.207", "H -1.446 0.973 -1.778", "H -1.410 -1.223 -1.902", "H -2.674 -2.082 -0.090", "H -2.022 1.481 -0.424"], "saddle 2": ["O -0.115 -1.407 1.343", "Ge -1.431 -0.200 1.014", "O -2.986 -1.046 1.476", "Si -1.566 0.495 -1.280", "H -1.293 0.837 2.132", "O 1.617 1.080 0.470", "O 2.089 0.229 1.566", "O 0.765 -2.627 -0.930", "O 2.105 -0.386 -1.564", "O 0.453 3.168 1.483", "H 1.898 0.241 -0.768", "H -3.291 -1.666 0.795", "H -1.311 -0.669 -2.163", "H -0.598 1.578 -1.564", "H -2.948 0.990 -1.510", "H 1.364 -0.440 1.617", "H 0.141 -1.914 0.529", "H 0.043 -2.756 -1.564", "H 1.784 0.078 -2.351", "H 0.922 2.351 1.100", "H 1.104 3.881 1.420", "H 1.251 -1.817 -1.251"], "intermediate 1": ["O 1.048 0.265 -1.658", "Ge 0.312 1.288 -0.296", "O 0.659 2.940 -1.224", "Si -2.070 1.575 -0.358", "H 1.295 1.539 0.873", "O 0.048 -0.521 0.721", "O -1.029 -1.315 0.154", "O -0.851 0.014 3.200", "O 2.100 -2.250 0.799", "O 0.743 -2.409 -1.720", "H 1.195 0.831 -2.432", "H 1.608 3.135 -1.235", "H -2.728 1.052 0.865", "H -2.649 0.895 -1.547", "H -2.401 3.022 -0.471", "H -0.561 -1.813 -0.560", "H -0.521 -0.180 2.281", "H -1.688 0.481 3.059", "H 1.912 -2.898 1.494", "H 1.355 -1.588 0.853", "H 1.325 -2.628 -0.964", "H 0.899 -1.436 -1.837"], "saddle 3": ["O -1.137 -1.102 -0.019", "Ge -0.716 0.065 -1.388", "O -1.816 -0.681 -2.706", "Si -1.763 2.204 -1.156", "H 0.727 -0.244 -2.137", "O 1.569 1.030 0.838", "O 1.092 0.364 -0.733", "O 0.850 -2.852 0.877", "O 2.978 -1.117 1.509", "O -0.757 0.607 2.198", "H -1.992 -1.530 -0.188", "H -1.465 -1.526 -3.029", "H -1.009 3.039 -0.190", "H -1.786 2.884 -2.476", "H -3.158 2.026 -0.679", "H 2.520 -0.257 1.287", "H 1.599 -2.262 1.114", "H 0.151 -2.244 0.549", "H 1.961 1.859 0.521", "H 3.137 -1.077 2.464", "H 0.091 0.886 1.773", "H -1.076 -0.073 1.570"]}, "run_times": ["search by a learned potential (OrbMol-v2) plus a model of solvation, 3 runs (11 to 22 atoms): 84 to 1,000 s each on 16 vCPUs (AMD EPYC).", "convergence of saddles, with the descents to their ends, by B3LYP-D4 in C-PCM water, in PySCF, 4 runs (22 atoms): 213 to 689 s each on 8 vCPUs (AMD EPYC).", "relaxation of the lowest candidates by B3LYP-D4 in C-PCM water, in PySCF, 3 runs (22 atoms): 228 to 300 s each on 8 vCPUs (AMD EPYC, Intel Xeon).", "vibrations by B3LYP-D4 in C-PCM water, in PySCF, 6 runs (22 atoms): 343 to 601 s each on 16 vCPUs (AMD EPYC).", "search by a learned potential (OrbMol-v2) plus a model of solvation, 3 runs (3 to 10 atoms): 10 to 291 s each on 4 vCPUs (AMD EPYC).", "relaxation of the lowest candidates by B3LYP-D4 in C-PCM water, in PySCF, 5 runs (3 to 12 atoms): 17 to 139 s each on 4 vCPUs (AMD EPYC).", "vibrations by B3LYP-D4 in C-PCM water, in PySCF, 5 runs (3 to 12 atoms): 7 to 236 s each on 4 vCPUs (AMD EPYC, Intel Xeon).", "def2-TZVPD single points in PySCF, in four functionals in SMD water, and in ωB97M-V also in C-PCM and a vacuum, 11 runs (3 to 22 atoms): 18 to 1,048 s each on 4 vCPUs (AMD EPYC, Intel Xeon)."]}